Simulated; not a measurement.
{"step": "Rh(EtCp)(cod)* + O* → Rh(EtCp)* + cyclo[CH(O)CH2CH2CHCHCH2CH2CH]*", "covered_by": "O*, 14 in the cell, or 7.9 a nm²", "abbreviations": {"EtCp": "ethylcyclopentadienyl, C7H9", "cod": "1,5-cyclooctadiene, C8H12"}, "face": "Rh(211)", "about": "Part of a network of reactions for the thermal atomic layer deposition of Rh on itself. The slab was cut from the crystal at rev-vdW-DF2's lattice (a = 3.811 Å), and is 8.4 Å thick, with its lowest 50% of atoms held. It has (111) terraces three atoms wide, between (100) steps. In rev-vdW-DF2's tests of this slab with Cl, CO and an adatom, a finer k-mesh than the energies' moved an energy of adsorption by up to 0.02 eV (1.3%), a wider cell (where the site was the same) by 0.006 eV (0.4%), and more held layers by 0.03 eV (1.7%), where the percentages are of those energies' mean size. The clean slab has no moment in rev-vdW-DF2, but r²SCAN+rVV10 has a magnetic state that is 2 meV an atom lower, which isn't used.", "method": "Plane-wave PAW DFT in our DFT code. rev-vdW-DF2 made the structures and vibrations, from starts that learned potentials proposed, and r²SCAN+rVV10, optB88-vdW and RPBE are single points on those structures. optB88-vdW is close kin to rev-vdW-DF2, so their agreement shows little. RPBE has no dispersion, so it binds large fragments too weakly, to the slab and to each other. A star marks what is adsorbed. Energies are electronic, with no zero-point energy unless they say so. PET-MAD ran with D3 dispersion. The slab is Rh120, with its lowest 60 atoms held, in a cell of 1.78 nm² by 30 Å, with a dipole correction. Its k-mesh is 2×2 shifted for structures and 2×2 shifted for energies, which are extrapolated from a Gaussian smearing of 0.2 eV. Each energy had a search for lower electronic states. rev-vdW-DF2's also tested for a magnet, and the other methods have spin only where it found one. In a bond or a structure the slab's atoms are marked (s) and the layer's (l), and z is from the slab's highest atom under the layer alone. Atoms count as bonded within 1.22 times the sum of their covalent radii plus 0.1 Å, and hollows of different stacking aren't told apart. Wavenumbers are with the slab held still, so by the reduced mass the stretch of a bond to one of its atoms is too low, by up to about half where that atom is much the lighter. The layer is held still too, so the stretch of a heavy atom's bond to one of its light atoms can be several times too low. The layer's copies are spectators, and whatever the equation names is added to them. Every structure has that same count, which stay whole on the slab but are arranged anew, and its energy is taken against the layer alone, as its own search arranged it, which needn't be the lowest way. What is added can squeeze the spectators into the rest of a small cell, which can cost more than on a wide face at this coverage. Only a metal atom that is added, bare or in a complex, may bond to spectators, and not if one of its ligands is their like. Any other bond to one counts as another species, and so as another step. Whether such a layer would form, or last at a process's temperature, isn't tested here. Each reactant and product is at its lowest found, in a cell of its own with the whole layer. But Rh(EtCp)(cod)* was sought by landing the free molecule, so a lower form may lie behind a barrier. A path may pass through such a form, and the values still count from the given one.", "the_layer_alone_in_rev-vdW-DF2": {"copies_by_their_bonds": {"O to 3 Rh": 13, "O to 2 Rh": 1}}, "search": "The learned potential PET-MAD began 64 scans, and refined the lowest. DFT tried 1 of its lowest paths, and a lower one may exist. Moves between sites, of the spectators too, are taken to be faster than the step.", "known_errors": ["Against 15 barriers of small molecules on Ru, Rh, Ir and NiAl, derived from measurements (three are those of functionals that match molecular beams, one of them RPBE), the mean absolute error was 0.41 eV (46% of the mean size) in rev-vdW-DF2, 0.50 (55%) in r²SCAN+rVV10, 0.35 (39%) in optB88-vdW and 0.16 (18%) in RPBE. On average rev-vdW-DF2 put the 7 from the gas 0.56 eV (77%) too low, the 5 splittings on the surface 0.29 eV (31%) too low and the 3 recombinations 0.28 eV (22%) too high. In rev-vdW-DF2, 29 differences between them of over 0.2 eV (0.87 on average) were 58% off, and 86% had the right sign. So rev-vdW-DF2 missed our pass mark (0.2 eV and 25%, with differences under 50% off and 85% right in sign). RPBE met it. Trends between faces are barely tested. No measured case had a halogen, a precursor or a large ligand, or was on Mo or a silicide.", "In all 26 whole reactions that were checked against tabulated enthalpies (of metal halides, carbonyls and RuO₄), all four methods put the way from the gaseous precursor to the film too far uphill, by a mean 1.6 to 1.9 eV a molecule (47% to 57% of the mean size). Their spread doesn't show this error, and how it's shared among the steps is unknown.", "That check is of clean faces. Among spectators only two values were checked, water's binding among O on Ru and CO's barrier to burning among O on Rh (with 0.44 of a layer, against the measured 0.5), and the mean absolute error was 0.18 eV (20% of the mean size) in rev-vdW-DF2, 0.33 (37%) in r²SCAN+rVV10, 0.18 (21%) in optB88-vdW and 0.27 (30%) in RPBE. These are too few for a pass.", "A lower arrangement may exist. A fragment that is no step's reactant has seldom had such a start.", "Of 161 random states and tops on covered faces, a search twice as long from another seed found one lower by over 0.1 eV for 29 (18%), by 1.12 eV at most, and only a higher one for 25. It found one for 1 of the 2 that had none.", "In 14 random cases with no spin in the narrower cells, VASP's r²SCAN+rVV10 gave the saddles' heights over their two ends within 0.008 eV of this program's on average (1.0% of their mean size), and 0.04 eV at worst."], "outcome": "On the lowest proposed path DFT couldn't converge this step's saddle, so the barrier is only an estimate, which may be too high or too low. The top is no stationary point: DFT relaxed it with its reacting coordinates held where PET-MAD's path was highest, and with springs on any other bond within the adsorbate that was about to part. Its distances from the slab were held too, as a first relaxation slid away from that point or was otherwise unsound. ", "in_rev-vdW-DF2": {"apart": {"Rh(EtCp)(cod)*": "C to 1 Rh", "O*": "O to 3 Rh"}, "at_the_top": {"bonds_to_the_slab_Å": {"Rh1–Rh(s)": [2.53, 2.55, 2.75], "O38–Rh(s)": [1.88, 2.04]}, "own_bonds_Å": {"C2–C6": 1.53, "Rh1–C9": 2.21, "C6–C9": 1.49, "Rh1–C10": 2.2, "C9–C10": 1.43, "Rh1–C12": 2.18, "C10–C12": 1.44, "Rh1–C14": 2.19, "C12–C14": 1.43, "Rh1–C16": 2.17, "C9–C16": 1.44, "C14–C16": 1.43, "C18–C20": 1.34, "C20–C22": 1.49, "C22–C25": 1.53, "C25–C28": 1.5, "C28–C30": 1.36, "C30–C32": 1.5, "C18–C35": 1.51, "C32–C35": 1.55}, "bader_charge_e": 0.16, "bader_charges_e": {"Rh1": 0.35, "C2": 0.01, "C6": 0.06, "C9": -0.05, "C10": -0.09, "C12": -0.07, "C14": -0.06, "C16": -0.07, "C18": -0.04, "C20": -0.04, "C22": 0.04, "C25": 0.05, "C28": -0.09, "C30": 0.03, "C32": 0.04, "C35": 0.06, "O38": -0.7}, "work_function_eV": {"the_layer_alone": 5.82, "with_it": 5.1}, "wavenumbers_cm-1": "35i 32 40 43 48 73 74 82 91 106 116 132 139 143 171 188 221 239 252 270 279 302 309 335 348 375 376 429 433 503 531 536 553 621 623 678 695 703 750 761 801 804 823 824 850 871 885 894 914 921 966 972 979 981 987 998 1015 1038 1047 1048 1051 1055 1088 1140 1171 1197 1202 1215 1225 1240 1246 1270 1293 1299 1306 1327 1341 1348 1357 1361 1372 1385 1387 1396 1404 1412 1426 1444 1454 1461 1463 1536 1662 2848 2851 2906 2912 2913 2932 2942 2956 2967 2971 2988 3003 3007 3013 3029 3046 3089 3119 3127 3143 3158", "to_the_nearest_spectators_Å": ["H26–O(l) 2.23", "H17–O(l) 2.25", "H31–O(l) 2.35"]}}, "notes": ["Rh(EtCp)(cod)* is bound differently on the clean face (Rh to 5 Rh; C to 1 Rh (×5)), so the two faces' values are of unlike states.", "Some of the clean face's values are from a cell of another width.", "The clean face's top is no saddle.", "The two faces' tops are bound in unlike ways, so their difference includes a change of path."], "doubts": ["Some of these results are doubtful; see the notes after them."], "notes_on_the_results": {"doubts": ["Rh(EtCp)(cod)* on the clean face has a ring that lies on the slab, and holds its Rh by only one carbon, so it's well on the way to splitting.", "In rev-vdW-DF2 1 of 5 starts of Rh(EtCp)(cod)* on the clean face didn't stay as they were. The lowest of those became Rh(cod)* + (EtCp)*, 1.08 eV below the given state, which may be short-lived."]}, "run_times": ["a search for a fragment's layers with the learned potential PET-MAD (160 atoms): 5,590 s on 16 vCPUs (Intel Xeon).", "anneals by molecular dynamics, and relaxations with a learned potential, and not DFT (134 atoms): 45 s on one shared H100.", "relaxations with a learned potential, and not DFT (134 atoms): 1 s on one shared H100.", "rev-vdW-DF2 relaxation of a slab in our DFT code, 5 runs (134 atoms): 206 to 1,100 s each on 16 vCPUs (AMD EPYC, Intel Xeon).", "rev-vdW-DF2 single point on a slab in our DFT code, with a search for lower electronic states, 3 runs (134 atoms): 123 to 808 s each on 16 vCPUs (AMD EPYC, Intel Xeon).", "a search for a fragment's poses with the learned potential PET-MAD (157 atoms): 3,440 s on 16 vCPUs (AMD EPYC).", "a search for a step's saddles with the learned potential PET-MAD, 2 runs (158 to 172 atoms): 10,153 to 11,258 s each on 16 vCPUs (AMD EPYC, Intel Xeon).", "a search for a fragment's poses among spectators with the learned potential PET-MAD (171 atoms): 2,919 s on 16 vCPUs (AMD EPYC).", "rev-vdW-DF2 search for a saddle and its ends in our DFT code, with the learned potential PET-MAD choosing the steps (172 atoms): 19,138 s on 16 vCPUs (AMD EPYC).", "r²SCAN+rVV10 single point on a slab in our DFT code, with a search for lower electronic states, 2 runs (134 to 172 atoms): 342 to 679 s each on 16 vCPUs (AMD EPYC, Intel Xeon).", "optB88-vdW single point on a slab in our DFT code, with a search for lower electronic states, 2 runs (134 to 172 atoms): 192 to 221 s each on 16 vCPUs (Intel Xeon).", "RPBE single point on a slab in our DFT code, with a search for lower electronic states, 2 runs (134 to 172 atoms): 86 to 123 s each on 16 vCPUs (AMD EPYC, Intel Xeon).", "rev-vdW-DF2 relaxation of a held top in our DFT code, with the learned potential PET-MAD choosing the steps (172 atoms): 618 s on 16 vCPUs (Intel Xeon).", "a run of our DFT code that needed more memory (172 atoms): 759 s on 16 vCPUs (AMD EPYC).", "rev-vdW-DF2 single point on a slab in our DFT code, with a search for lower electronic states (172 atoms): 520 s on 32 vCPUs (Intel Xeon).", "rev-vdW-DF2 force constants of an adsorbate by finite differences in our DFT code, 7 runs (172 atoms): 1,550 to 5,849 s each on 16 vCPUs (AMD EPYC, Intel Xeon)."]}